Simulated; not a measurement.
{"formula": "Nd3MnAlS7", "space_group": "P6_3", "property": "lattice thermal conductivity", "of": {"temperature_K": 300}, "method": {"name": "the phonons' Boltzmann equation with three-phonon, four-phonon and isotope scattering but none by spins, and wave-like tunnelling between branches, on forces from r²SCAN", "program": "Our DFT code, phono3py 4.13 and FourPhonon 1.3, with our own scripts for the force constants", "known_error": "In our test of r²SCAN near 300 K on 44 crystals that are bonded in three dimensions, it lay typically 13% above single crystals' measured values and 50% above polycrystals', and one in ten was off by a factor of 2. None of those was a metal or a magnet, or held hydrogen."}, "notes": ["The crystal is taken as perfectly ordered, and any mixing of its elements on one kind of site, as in a solid solution, would usually lower the conductivity, and greatly if their masses differ widely.", "The conductivity is a mean over directions, for the perfect lattice as it is at 0 K, whether or not that survives to this temperature.", "The force constants were fitted to the forces in 58 randomly displaced supercells, with Born charges found by perturbation theory in our DFT code with PBEsol+U, on the crystal as relaxed in that, with a U of 3.9 eV on Mn.", "The forces are those of the antiferromagnetic state that was calculated, at 0 K. Heat that the spins carry is left out, and so is their scattering of phonons. That scattering would lower the lattice's part, above all where the spins are disordered. In our test at 300 K, MnF₂, MnO and MnTe, and NiO and Fe₂O₃ with a U, came out at 0.7 to 1.4 times their measured conductivities, but Cr₂O₃ at 3.4 times.", "The strongest bonds set the cubic forces' share, which says little of a loosely held atom.", "The carriers' medians are weighted by the heat that each mode carries, and that of the free path needn't be the product of the other two. These medians follow whichever modes still carry the heat, so more scattering can raise them.", "Branches are counted from the lowest at each wavevector.", "The phonons' mesh has 225 wavevectors, and a listed mode's share of the heat is that of all its equivalent wavevectors together. The modes nearest Γ also stand for the longer waves that the mesh misses, so their shares, and those of the lowest frequencies, depend on the mesh.", "Tunnelling between branches is in the conductivity, and is left out of the shares of the heat and of the medians.", "The 4f levels of Nd, which scatter phonons and hold heat in a real crystal, are left out.", "An element's sites are numbered in the order in which the structure lists them.", "The heat capacity and the diffusivity too are the vibrations' alone.", "Wavevectors q are in the reciprocal axes of the conventional cell.", "Our tests of these vibrations against measurement had no crystal with a partly filled 4f shell in the core.", "The remaining notes are on the crystal's structure and ground state.", "Nd is calculated as trivalent, with its 4f electrons held in the core, so their moment and levels are left out. Its PAW file is pslibrary's, regenerated with an added f projector that was set by agreement with VASP.", "r²SCAN can choose the wrong magnetic order, or give one to a crystal that really has none."], "caution": "The crystal's structure or ground state is in some doubt; see the notes after the results.", "values": {"conductivity_W_per_m_K": 1.9, "conductivity_by_axis_W_per_m_K": {"a": 1.6, "b": 1.6, "c": 2.3}, "isotopically_pure_conductivity_W_per_m_K": 1.9, "conductivity_in_100_nm_grains_W_per_m_K": 1.3, "conductivity_by_axis_within_one_100_nm_grain_W_per_m_K": {"a": 1.1, "b": 1.1, "c": 1.7}, "frequency_below_which_heat_is_carried_in_100_nm_grains_cm-1": {"50%": 41, "90%": 118}, "percent_of_heat_by_the_lowest_three_branches_in_100_nm_grains": 72, "lattice_thermal_diffusivity_mm2_per_s": 1.1, "isochoric_heat_capacity_MJ_per_m3_K": 1.7, "heat_carriers": {"median_free_path_nm": 53, "median_speed_km_per_s": 2.5, "median_lifetime_ps": 15, "percent_of_heat_capacity_that_carries_half_the_heat": 0.41}, "frequency_below_which_heat_is_carried_cm-1": {"50%": 36, "90%": 76}, "percent_of_heat_by_frequency_cm-1": {"0 to 40": 61, "40 to 60": 22, "60 to 80": 8, "80 to 100": 2, "100 to 120": 1, "120 to 140": 2, "over 140": 5}, "percent_of_heat_by_branch": {"1": 30, "2": 26, "3": 26, "4": 3, "5": 2, "6": 1, "7 to 72": 12}, "modes_that_carry_the_most_heat": [{"branch": 3, "at": "q = (1/5, 0, 0)", "equivalent_wavevectors": 6, "frequency_cm-1": 36, "speed_km_per_s": 4.1, "lifetime_ps": 22, "percent_of_heat": 8.9}, {"branch": 3, "at": "q = (1/5, 0, 1/9)", "equivalent_wavevectors": 12, "frequency_cm-1": 47, "speed_km_per_s": 4.1, "lifetime_ps": 13, "percent_of_heat": 8.9}, {"branch": 1, "at": "q = (1/5, 0, 1/9)", "equivalent_wavevectors": 12, "frequency_cm-1": 22, "speed_km_per_s": 2.2, "lifetime_ps": 31, "percent_of_heat": 6.3}, {"branch": 1, "at": "q = (1/5, 0, 0)", "equivalent_wavevectors": 6, "frequency_cm-1": 21, "speed_km_per_s": 2.6, "lifetime_ps": 36, "percent_of_heat": 6.2}, {"branch": 2, "at": "q = (1/5, 0, 1/9)", "equivalent_wavevectors": 12, "frequency_cm-1": 27, "speed_km_per_s": 2.6, "lifetime_ps": 22, "percent_of_heat": 6.0}, {"branch": 2, "at": "q = (1/5, 0, 0)", "equivalent_wavevectors": 6, "frequency_cm-1": 22, "speed_km_per_s": 2.8, "lifetime_ps": 29, "percent_of_heat": 5.8}, {"branch": 3, "at": "q = (0, 0, 1/9)", "equivalent_wavevectors": 2, "frequency_cm-1": 26, "speed_km_per_s": 4.2, "lifetime_ps": 49, "percent_of_heat": 5.8}, {"branch": 1, "at": "q = (1/5, 0, 2/9)", "equivalent_wavevectors": 12, "frequency_cm-1": 34, "speed_km_per_s": 2.5, "lifetime_ps": 18, "percent_of_heat": 3.5}], "heat_capacity_weighted_anharmonic_linewidth_percent_of_frequency": 2.4, "cubic_forces_at_classical_thermal_displacements_percent_of_harmonic": 18, "four_phonon_percent_of_heat_carrying_phonons_scattering": 5, "tunnelling_percent_of_conductivity": 12}, "structure": {"cell": {"a": 10.009, "c": 6.146}, "sites": [["Nd", "6c", 0.1466, 0.3774, 0], ["Mn", "2a", 0, 0, 0.3016], ["Al", "2b", "1/3", "2/3", 0.4213], ["S", "2b", "1/3", "2/3", 0.783], ["S", "6c", 0.0951, 0.2373, 0.565], ["S", "6c", 0.0981, 0.5776, 0.2735]], "relaxed_in": "r²SCAN", "starting_structure": "a calculated one from the Materials Project"}, "ground_state": {"method": "r²SCAN", "program": "our DFT code", "energy_above_hull_meV_per_atom": 0, "magnetic_order_without_4f_moments": "antiferromagnetic"}, "notes_on_the_results": {"notes": ["The conductivity would be 5% higher without four-phonon scattering, and unchanged in the relaxation-time approximation.", "Our own correction for the longest sound waves, which phono3py's mesh samples poorly, gives 18% of the conductivity.", "The grains' walls are taken to scatter every phonon. The conductivity in grains includes 0.23 W/(m K) of tunnelling, which was calculated again with the walls' scattering added to the modes' widths. The values by axis within one grain include tunnelling.", "Tunnelling isn't calculated again for the mean values without four-phonon scattering and with one isotope of each element, but is held at 0.23 W/(m K).", "By the fitted force constants, the lowest optical mode at Γ is 52 cm⁻¹, moving the atoms mostly perpendicular to c, with 84% of its kinetic energy on Nd and 14% on S; and the lowest mode of the waves that double the cell, at M, is 43 cm⁻¹, moving the atoms mostly perpendicular to c, with 77% of its kinetic energy on Nd and 20% on S (11% on S3). A mode can be low because its atoms are heavy, so these shares needn't show which atom is held most loosely.", "A separate calculation of its harmonic spectrum, by frozen waves, found no imaginary mode at its own wavevectors.", "The remaining notes are on the crystal's structure and ground state.", "Without a U, the gap in r²SCAN of a compound with moments on an open d shell can be several times too narrow."]}, "run_times": {"this_property": ["Drawing of randomly displaced supercells: 2 s on 4 vCPUs (AMD EPYC).", "Our DFT code, r²SCAN single point, 62 runs (spin-polarised): from 20 s (72 atoms, 3 k-points) to 3.1 min (120 atoms, 12 k-points) on 16 vCPUs (AMD EPYC), summing to 48 min.", "Our DFT code, PBEsol+U single point (24 atoms, 36 k-points, spin-polarised): 78 s on 4 vCPUs (Intel Xeon).", "Our DFT code, PBEsol+U single point (24 atoms, 96 k-points, spin-polarised): 30 s on 16 vCPUs (AMD EPYC).", "Our DFT code, PBEsol+U relaxation (24 atoms, 36 k-points, spin-polarised, 9 steps): 2.4 min on 16 vCPUs (AMD EPYC).", "Our DFT code, PBEsol+U single point with band energies, 3 runs (24 atoms, 96 k-points, spin-polarised): from 79 s (bands at 60 k-points) to 2.1 min (bands at 120 k-points) on 16 vCPUs (AMD EPYC), summing to 5.3 min.", "Our DFT code, PBEsol+U DFPT permittivity and Born charges with their ground state (24 atoms, 45 k-points, 288-point k-mesh for the field's response in a reduced basis, spin-polarised): 6.3 min on 32 vCPUs (Intel Xeon).", "phono3py and FourPhonon, phonon Boltzmann transport with three-phonon scattering and randomly sampled four-phonon processes, after a fit of force constants to given forces (24 atoms, 225 three-phonon q-points): 3.1 min on 16 vCPUs (AMD EPYC).", "Together these used 19 vCPU-hours."]}}